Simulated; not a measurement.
{"formula": "CaScZrPt2", "space_group": "I-4m2", "property": "orbital make-up of the electronic states", "method": {"name": "r²SCAN, with Löwdin's projections of the states", "program": "our DFT code", "known_error": "In our tests on 61 crystals, our DFT code and VASP agreed within 0.05 eV on a centre and 1 point on a share nine times in ten, but another choice of orbitals often changes a share by 10 to 60% of itself, and typically moves a centre by 0.1 eV, or by 0.3 for an early metal's d and 0.7 for a metal's p."}, "notes": ["Our DFT code projects the states on free atoms' orbitals, made orthogonal by Löwdin's method, and our own script averages over energy, so counts and shares are approximate.", "A shell's centre is the mean energy of the middle 80% of its filled states, over all its element's atoms, and its marks are the means around their 10% and 90% points. Its count includes its share of the bonds, so a formally empty shell has one too.", "Energies are from the Fermi level, and states are counted down to −12 eV, or −17 for Sc 3d and Zr 4d. A shell may have gaps between its marks, so its centre is a mean and needn't be a level. Weight in a distant band can pull a mark far out, and the centre too.", "Densities of states are of both spins, and are converged to about 5%, except beside narrow peaks and in dips. Those at the Fermi level are averaged over about 0.1 eV, so beside a steep edge they take in its tail.", "The rest of the states lies in shells that aren't named, such as most elements' outer s, or in no orbital, as between the atoms. Most metals' empty p shells aren't projected on, so their neighbours' counts and shares take in part of that weight.", "The empty d shell of Ca is projected on for the shares, and not for the counts.", "The d shells of Ca and Sc are wide enough to take in part of the neighbours' states, so their weight in the filled states and at the Fermi level can be too high.", "These states are calculated without spin–orbit coupling, which would split Pt 5d."], "values": {"filled_shells": {"Sc 3d": {"electrons_per_atom": 1.9, "centre_eV": -2.21, "lower_mark_eV": -4.4, "upper_mark_eV": -0.2}, "Zr 4d": {"electrons_per_atom": 3.2, "centre_eV": -2.33, "lower_mark_eV": -4.6, "upper_mark_eV": -0.2}, "Pt 5d": {"electrons_per_atom": 9.0, "centre_eV": -3.92, "lower_mark_eV": -4.8, "upper_mark_eV": -2.9}}, "states_at_the_fermi_level_per_eV_per_atom": 0.76, "mean_states_per_eV_per_atom_in_ranges_from_the_fermi_level": {"−1.5 to 0 eV": 0.53, "−0.3 to 0 eV": 0.81, "0 to 0.3 eV": 0.58, "0 to 1.5 eV": 0.76}, "shares_at_the_fermi_level_percent": {"Zr 4d": 35, "Sc 3d": 21, "Ca 3d": 12, "Pt 5d": 7, "the rest": 25}, "states_at_the_fermi_level_per_eV_per_atom_of_its_element": {"Ca 3d": 0.44, "Sc 3d": 0.78, "Zr 4d": 1.34, "Pt 5d": 0.13}}, "structure": {"cell": {"a": 4.549, "c": 11}, "sites": [["Ca", "2a", 0, 0, 0], ["Sc", "2c", 0, 0.5, 0.25], ["Zr", "2d", 0, 0.5, 0.75], ["Pt", "4e", 0, 0, 0.3816]], "relaxed_in": "r²SCAN", "starting_structure": "a calculated one from the Alexandria database"}, "ground_state": {"method": "r²SCAN", "program": "our DFT code", "energy_above_hull_meV_per_atom": 53, "magnetic_order": "none"}, "notes_on_the_results": {"notes": ["Within 1.5 eV of the Fermi level the density of states, per eV and atom and averaged over about 0.1 eV, is highest (1.70) at the upper end of that range. Within 1.5 eV of the Fermi level it is lowest (0.27) at −1.05 eV."]}, "run_times": {"this_property": ["Our DFT code, r²SCAN single point with density of states, 2 runs (5 atoms, 9×9×9 k-mesh, 16×16×16 k-mesh for the density of states): 63 to 67 s each on 4 vCPUs (AMD EPYC).", "Of these, the runs added for the analysis of the shells (methods run: r²SCAN) used 4.2 vCPU-minutes.", "Of these, the runs added for the analysis of the Fermi level (methods run: r²SCAN) used 4.5 vCPU-minutes.", "A calculation may also rest on runs that weren't added for it."]}}